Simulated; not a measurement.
{"formula": "SrCaO2", "space_group": "R-3m", "property": "surface energy and band edges", "of": {"face": "(2 1 -3 4)", "termination": "SrCaO2, with SrCaO2 at 1.11 Å beneath it as cut"}, "method": {"name": "r²SCAN on a slab, with HSE06 for the band edges that are marked so", "program": "dft", "known_error": "In our tests on ten faces, ionisation energies were on average 0.4 eV off in HSE06 and 0.8 in r²SCAN, and up to 1.1 and 1.7 too low (MgO), and seven faces' affinities 0.3 and 0.4 eV off on average, and up to 0.9 and 1.2; the surface energy is untested."}, "notes": ["The band edges are the crystal's own, and leave out the face's states in the gap.", "The cut breaks 10.8 Ca–O (2.44 Å) and 10.8 Sr–O (2.54 Å) bonds per nm², for the two new faces together.", "The slab is bare and stoichiometric. A learned potential (PET-OMat) chose its cut and starting positions, from which r²SCAN relaxed it, with its middle held. A reconstruction may have been missed.", "The remaining notes are on the crystal's structure and ground state.", "The gap in r²SCAN is typically 20 to 30% too narrow, by our tests."], "caution": "Some of these results are doubtful; see the notes after them.", "values": {"surface_energy_J_per_m2": 1.06, "ionisation_energy_eV": 4.11, "electron_affinity_eV": 0.21, "ionisation_energy_hse06_eV": 4.73, "electron_affinity_hse06_eV": -0.21, "gap_at_face_eV": 3.0, "filled_surface_states_above_valence_top_eV": 0.23, "empty_surface_states_below_conduction_bottom_eV": 0.68, "tensile_surface_stress_averaged_over_directions_N_per_m": 0.8, "outer_atoms_move_out_from_slab_middle_A": {"O": -0.13, "Sr": 0.06, "Ca": -0.2}}, "structure": {"cell": {"a": 3.517, "c": 17.289}, "sites": [["Sr", "3a", 0, 0, 0], ["Ca", "3b", 0, 0, 0.5], ["O", "6c", 0, 0, 0.2452]], "relaxed_in": "r²SCAN", "starting_structure": "a calculated one from the Alexandria database", "slab": {"atoms": 60, "thickness_A": 16.7, "surface_cell": {"a": 6.11, "b": 9.31, "gamma": 77.4}}}, "ground_state": {"method": "r²SCAN", "program": "dft", "energy_above_hull_meV_per_atom": 28, "magnetic_order": "none"}, "notes_on_the_results": {"notes": ["The lowest of the face's empty states lies only 0.89 eV under the vacuum level, and so may reach well outside the face.", "The remaining notes are on the crystal's structure and ground state.", "Learned potentials relaxed some other structures of this formula and put them higher, and DFT didn't calculate them, so one may still be lower."]}, "run_times": {"this_property": ["The learned potential PET-OMat, first guess at the structure, which DFT may not use (4 atoms): 9 s on 4 vCPUs (AMD EPYC).", "The learned potential PET-OMat, screening and relaxations of candidate slabs, 3 runs (at most 128 atoms): from 30 s (1 face) to 1.8 min (13 faces) on 16 vCPUs (AMD EPYC), summing to 2.9 min.", "r²SCAN relaxation in a fixed cell, 8 runs (cell with vacuum): from 9 s (24 atoms, 15 k-points, 4 steps) to 51 s (80 atoms, 6 k-points, 5 steps) on 16 vCPUs (AMD EPYC), summing to 3.6 min.", "r²SCAN single point, 6 runs: from 7 s (4 atoms, 180 k-points) to 33 s (40 atoms, 4 k-points, cell with vacuum) on 4 vCPUs (AMD EPYC), summing to 1.7 min.", "r²SCAN single point, 9 runs (cell with vacuum): from 13 s (36 atoms, 18 k-points) to 48 s (80 atoms, 9 k-points) on 16 vCPUs (AMD EPYC), summing to 4.2 min.", "r²SCAN single point with band energies, 4 runs (cell with vacuum): from 31 s (36 atoms, 18 k-points, bands at 28 k-points) to 78 s (80 atoms, 9 k-points, bands at 17 k-points) on 16 vCPUs (AMD EPYC), summing to 3.8 min.", "r²SCAN single point with band energies (4 atoms, 108 k-points, bands at 1 k-point): 4 s on 4 vCPUs (AMD EPYC).", "HSE06 single point (4 atoms, 108 k-points): 6 s on 16 vCPUs (AMD EPYC).", "HSE06 single point, 4 runs (cell with vacuum): from 2.5 min (24 atoms, 8 k-points) to 56 min (56 atoms, 4 k-points) on 16 vCPUs (AMD EPYC), summing to 87 min.", "Together these used 27 vCPU-hours.", "These runs were for 4 cuts of its faces together."]}}